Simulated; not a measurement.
{"formula": "HfOS", "space_group": "P2_13", "property": "point defect", "of": {"defect": "S on O's site"}, "method": {"name": "HSE06 supercell at one k-point, with the atoms held where r²SCAN left them after a search in PBEsol, and corrected for its size", "program": "VASP 6.6.1, with our DFT code for the band gap and the permittivities, and pydefect 0.10.1 for the correction", "known_error": "This sort of defect wasn't checked systematically, but donors' levels deeper than 0.1 eV were 0.3 eV from measured ones on average, and anion vacancies' 0.5 eV."}, "notes": ["No charge more positive than +4 was calculated, though it may reach one, so a level may be missing. An electron that might trap itself beside it wasn't sought. Only the nearest neighbours are listed, so longer bonds may be left out.", "The remaining notes are on the crystal's structure and ground state.", "The gap in r²SCAN is typically 20 to 30% too narrow, by our tests.", "With spin–orbit coupling a gap in r²SCAN is usually too narrow, so it needn't be nearer the real one than the gap without."], "caution": "Some of these results are doubtful; see the notes after them.", "values": {"host_band_gap_eV": 4.01, "stable_charges": [4, 2, 0], "further_charges_may_be_stable": true, "transition_levels": [{"charges": "+4/+2", "above_valence_band_eV": 0.46, "below_conduction_band_eV": 3.56}, {"charges": "+2/0", "above_valence_band_eV": 0.81, "below_conduction_band_eV": 3.2}]}, "structure": {"cell": {"a": 5.681}, "sites": [["Hf", "4a", 0.32, 0.32, 0.32], ["O", "4a", 0.9048, 0.9048, 0.9048], ["S", "4a", 0.5812, 0.5812, 0.5812]], "relaxed_in": "r²SCAN", "starting_structure": "a calculated one from the Materials Project"}, "ground_state": {"method": "r²SCAN", "program": "our DFT code", "energy_above_hull_meV_per_atom": 0, "magnetic_order": "none"}, "notes_on_the_results": {"notes": ["Charges from +4 to −2 were calculated, in a supercell of 48 atoms whose images lie 9.8 Å apart. There, at one mean-value k-point, away from Γ, VASP relaxed 20 defect structures with PBEsol, and then, with r²SCAN, the best at each charge that the defect held. A relaxation stops, often at its first step in the second functional, once it is predicted to gain under 4 meV more in the first or 8 meV in the second, and that gain is counted. One that runs out of steps may have up to 50 meV left. The size correction (after Kumagai and Oba) uses a static permittivity of 15.4.", "VASP then ran HSE06 on seven of the defect's structures and on the perfect cell, with the atoms held. Those are the states that were stable in r²SCAN or might become so, and the hybrid hasn't tested any other charge. The valence-band top is the perfect cell's highest level, moved by r²SCAN's step from its k-point to the true top, and the gap of 4.0 eV is HSE06's by our DFT code. These values leave out spin–orbit coupling, which narrows the ground state's gap by 0.11 eV.", "A carrier is widely spread in the hybrid. In so small a cell its exchange with itself and the size correction then make its level too deep, so that isn't settled.", "A charge of −1 isn't counted, since its last carriers are probably the band's own, which only so small a cell holds near the defect.", "As the Fermi level rises through the gap, the defect's charge seems to go from +4 to +2, then 0, then −1. (+4/+2) lies 0.46 eV above the valence-band top and 3.56 eV below the conduction-band bottom. It takes more than one electron at once (negative U), and there the charge +3 lies 0.63 eV higher. (+2/0) lies 0.81 eV above the valence-band top and 3.20 eV below the conduction-band bottom. It takes more than one electron at once, but there the charge +1 lies 0.03 eV higher, so near that a negative U isn't shown. (0/−1) isn't settled, and came out 3.89 eV above the valence-band top and 0.12 eV below the conduction-band bottom.", "Counting from the valence-band top, the study from r²SCAN's energies, in the same gap, has (+4/+2) at 0.41 eV; (+2/+1) at 0.64 eV; (+1/0) at 0.84 eV.", "At a charge of 0, it has 3 Hf at 2.39 Å, where O had 3 Hf at 2.08 Å. At a charge of −1, with one unpaired electron and 40% of the atoms' spin on four Hf, it has 3 Hf at 2.38 Å, where O had 3 Hf at 2.08 Å. At a charge of +2, it has 1 S at 2.11 Å and 2 Hf at 2.45 to 2.49 Å, where O had 3 Hf at 2.08 Å (of which 1 Hf is now 2.62 Å away), and lies 0.7 Å off the site. At a charge of +4, it has 2 S at 2.06 to 2.09 Å, where O had 3 Hf at 2.08 Å (of which 3 Hf are now 2.58 to 3.60 Å away), and lies 1.4 Å off the site, and one Hf atom has moved 1.2 Å away from the defect's site.", "At a charge of −1 a carrier has a wide orbital, which in so small a cell gains up to 0.18 eV too much by exchange with itself, so it may be bound that much less.", "HSE06 often makes so wide a gap too narrow, by a few tenths of an eV or, in the widest, by over 2 eV, so levels may lie further from one edge or both than is given, and one just inside the true gap may be missed.", "The remaining notes are on the crystal's structure and ground state.", "Learned potentials relaxed some other structures of this formula and put them higher, and DFT didn't calculate them, so one may still be lower."]}, "run_times": {"this_property": ["Our DFT code, r²SCAN single point (12 atoms, 54 k-points): 14 s on 4 vCPUs (Intel Xeon).", "Our DFT code, HSE06 single point with band energies (12 atoms, 32 k-points, bands at 2 k-points): 25 s on 16 vCPUs (AMD EPYC).", "Our DFT code, r²SCAN single point with band energies (12 atoms, 5×5×5 k-mesh, bands at 4 k-points): 9 s on 4 vCPUs (AMD EPYC).", "Our DFT code, r²SCAN DFPT Γ-point phonons, permittivity and Born charges with their ground state (12 atoms, 54 k-points, further k-points of its own for the field's response): 19 s on 16 vCPUs (AMD EPYC).", "pydefect, finite-size charge corrections, 35 runs: 2 to 5 s each on 4 vCPUs, summing to 1.7 min.", "Its runs, timed or not, include those on the perfect crystal, and the semilocal search for the defect's structures."]}}